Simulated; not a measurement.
{"material": "amorphous SiO₂/largely crystalline HfO₂ with an oxide layer of 50% Ce and 50% Ti", "family": "dipole layers between amorphous silica and largely crystalline hafnia", "design": {"dopant": "Ti", "codopant": "Ce", "share": 50}, "added_cations_1e14_per_cm2": {"Ce": 3.63, "Ti": 3.63}, "method": "Learned potentials made this structure. NEP89 quenched the two films, and PET-MAD relaxed them, and then, with every mass set to 25 u, melted the middle of the stack at 5000 K, held it at 3200 K for 4.5 ps, cooled it to 1400 K in 9 ps and then to 100 K, and relaxed it. r²SCAN at 500 eV (PAW, Γ point, dipole correction) then relaxed it for up to 12 steps, towards 0.12 eV/Å. Atoms tagged 0 stayed where the potentials put them, and those tagged 2 moved as one body. The undoped stacks' and crystalline oxides' values were calculated beforehand in the DFT code, with the same PAW files. A threshold shift is the vacuum step of a blank, which is the same stack with a layer of HfO₂, less this stack's.", "check_against_measurements": "This method missed its check: for six elements, differences between mean shifts were 0.32 V off, where 0.25 was allowed and predicting no change gives 0.44. That supports a large change's direction, and not its size. The other quantities are unchecked. No measured shift was compared for Ce. Measured with Ti alone, in other stacks: about +0.25 V for 1 nm of its oxide (Maeng et al., Applied Physics Letters 96, 082905, 2010).", "limits": "There is no silicon channel, gate metal or fixed charge, and the layer was put at the interface by hand. The potentials have no explicit long-range electrostatics. PET-MAD's energies favour large dipoles more than r²SCAN's do, so it probably exaggerates differences between layers. The slab's free faces can set its gap. The melt's height is fixed by an assumed volume for each oxide, which the added thickness mostly repeats.", "note": "This is one small glass. Its step scatters from glass to glass by 0.6 to 1.2 V, depending on the layer, so only the mean of many is a prediction. A state's shares are as the DFT code divides it among the atoms, and another division would give other shares.", "zero_of_the_shifts": "The blank only adds HfO₂ to HfO₂, which should shift nothing, yet its vacuum step lies 0.26 ± 0.05 V from that of the stack with no layer, for an unknown cause. So the zero of these shifts is unsure by about that much, and those from the blank were mostly more negative than the measured ones.", "threshold_shift_of_all_cells_V": {"mean": -0.348, "standard_error": 0.055, "cells": 124, "mean_from_the_stack_with_no_layer": -0.085}, "r2SCAN": {"vacuum_step_hafnia_less_silica_eV": -0.82, "slab_gap_eV": 0.884, "highest_filled_state_shares": {"O": 0.95, "Si": 0.0, "Hf": 0.04, "Ce": 0.0, "Ti": 0.0}, "lowest_empty_state_shares": {"O": 0.03, "Si": 0.0, "Hf": 0.0, "Ce": 0.97, "Ti": 0.0}, "threshold_shift_V": -0.562, "largest_force_left_eV_per_angstrom": 0.114, "dopants": {"Ce": {"effective_coordination_number": 4.6, "oxygen_bond_angstrom": 2.214, "share_of_its_oxygens_on_Si": 0.4, "share_of_its_oxygens_on_Hf": 0.6}, "Ti": {"effective_coordination_number": 4.12, "oxygen_bond_angstrom": 1.849, "share_of_its_oxygens_on_Si": 0.18, "share_of_its_oxygens_on_Hf": 0.71}}, "Si_O_Si_bridges": 40, "oxygens_on_one_Si": 16, "O_O_bonds": 0}, "structure_from_the_learned_potentials": {"cell_angstrom": [10.5, 10.5, 29.0], "elements": "O O O O O O O O Si O Si O O O Si O Si O O Si O Si O O Si Si Si O O O Si O O O Si O Si O O O Si O O O O O O O O Si Si Si Si O Si O O O O Si O O Si O Si O Si O O O Si Si Hf O O Hf Hf O O O O Hf O O O O O Hf O Hf O O O O Hf O O Hf O Hf O Hf O O O O O O Hf O O O O Hf Hf Hf O Hf O O Hf O O O Hf O Hf O O O Hf Hf O O Hf O Hf O O O Hf O Hf O O O Ce O O Ti O O Ce O O O O Ti O O O O Ce Ti O Ce Ti O", "tags": "001010101101101100101000000111100101010101101000101000101111001110101011212122221212212111121121211212122211222212112122112122122122112111121211111111111111111111111111", "positions_angstrom": [[5.346, 7.885, 5.378], [6.791, 5.822, 5.778], [5.726, 5.018, 15.519], [0.037, 2.566, 6.594], [9.516, 7.78, 17.081], [3.437, 4.273, 8.012], [9.11, 4.985, 15.393], [1.665, 0.792, 5.625], [2.874, 9.444, 10.427], [8.947, 9.931, 9.723], [1.586, 2.216, 6.388], [5.622, 6.552, 11.336], [9.859, 7.103, 10.971], [2.336, 8.826, 7.124], [7.411, 10.087, 9.179], [2.044, 3.31, 10.091], [7.77, 0.373, 6.226], [4.191, 5.452, 5.754], [2.671, 0.257, 16.435], [1.474, 7.513, 7.6], [5.589, 7.314, 13.885], [8.383, 5.905, 6.048], [7.542, 0.557, 7.822], [5.347, 9.317, 7.574], [9.937, 8.491, 5.838], [5.214, 8.133, 8.689], [2.143, 9.734, 5.763], [1.078, 3.38, 12.492], [9.892, 9.356, 12.11], [3.848, 8.378, 9.579], [10.259, 10.15, 10.714], [5.153, 6.782, 7.773], [8.458, 3.424, 7.913], [7.133, 7.292, 16.14], [2.932, 2.97, 8.828], [3.634, 0.369, 10.204], [5.375, 6.476, 6.176], [3.996, 0.655, 13.523], [8.534, 5.994, 7.673], [3.583, 6.373, 15.727], [9.028, 3.075, 6.415], [7.003, 5.224, 12.954], [9.992, 5.013, 9.485], [8.937, 9.77, 5.927], [1.478, 5.606, 11.194], [9.098, 7.178, 5.301], [3.725, 9.862, 5.322], [1.899, 6.135, 6.821], [1.254, 9.642, 10.104], [8.52, 4.809, 8.783], [9.422, 7.825, 12.356], [2.922, 4.879, 6.582], [5.168, 9.394, 5.945], [10.449, 7.977, 7.292], [2.86, 9.99, 13.386], [0.84, 8.941, 5.059], [7.806, 7.751, 12.463], [10.334, 1.183, 11.163], [2.997, 8.864, 14.504], [2.069, 4.147, 11.512], [6.382, 10.398, 5.512], [2.355, 1.893, 7.774], [0.397, 6.188, 10.16], [4.481, 2.565, 9.427], [6.524, 6.81, 12.678], [8.192, 1.866, 5.718], [4.964, 1.262, 10.312], [2.261, 3.598, 5.79], [1.353, 7.04, 9.139], [8.988, 4.465, 5.563], [5.383, 1.461, 13.357], [8.112, 8.425, 16.703], [3.888, 2.346, 23.516], [7.394, 8.992, 18.113], [2.599, 4.099, 23.886], [7.734, 1.025, 15.393], [1.222, 4.098, 22.416], [0.1, 9.348, 22.12], [7.88, 5.841, 21.926], [7.874, 9.343, 21.925], [1.004, 3.796, 20.172], [3.884, 9.346, 23.517], [9.172, 0.546, 19.616], [5.353, 5.847, 22.118], [5.038, 7.596, 23.937], [7.982, 5.399, 17.932], [2.626, 9.346, 21.934], [4.311, 1.286, 17.336], [1.175, 7.135, 16.259], [2.099, 4.076, 18.433], [3.574, 4.317, 12.126], [7.844, 7.595, 23.878], [6.593, 0.082, 20.126], [9.067, 3.098, 18.819], [1.221, 7.599, 22.418], [6.619, 0.554, 13.785], [2.593, 0.596, 23.888], [5.411, 8.712, 18.857], [4.037, 10.25, 18.73], [3.89, 5.846, 23.514], [5.451, 2.892, 14.15], [6.473, 4.098, 22.411], [3.947, 8.059, 20.072], [10.285, 7.599, 23.941], [5.04, 4.097, 23.939], [2.596, 7.599, 23.89], [2.405, 6.104, 18.614], [10.086, 7.186, 13.682], [9.133, 9.346, 23.509], [2.63, 5.85, 21.933], [0.102, 2.349, 22.12], [5.349, 9.349, 22.121], [10.032, 1.126, 15.565], [9.135, 2.348, 23.51], [2.784, 8.331, 16.332], [0.079, 2.049, 19.708], [5.036, 0.598, 23.941], [7.366, 4.07, 14.662], [7.843, 0.599, 23.874], [10.283, 0.597, 23.938], [2.4, 9.382, 19.795], [5.196, 2.245, 18.824], [7.846, 4.1, 23.887], [4.73, 8.248, 17.003], [6.466, 0.598, 22.409], [7.877, 2.355, 21.926], [8.354, 9.263, 19.937], [0.105, 5.849, 22.125], [10.287, 4.096, 23.94], [6.038, 0.894, 16.567], [1.22, 0.598, 22.416], [9.134, 5.845, 23.512], [3.364, 3.186, 16.942], [1.444, 0.242, 13.503], [6.469, 7.598, 22.408], [6.345, 0.521, 9.992], [3.868, 5.969, 20.004], [3.607, 4.094, 19.679], [6.725, 7.858, 20.366], [2.628, 2.344, 21.934], [7.405, 6.002, 19.711], [5.35, 2.349, 22.121], [0.439, 7.112, 18.387], [6.73, 4.201, 20.315], [1.045, 2.218, 17.944], [7.286, 4.718, 9.818], [7.084, 2.127, 19.355], [3.013, 9.143, 11.995], [1.711, 2.586, 14.971], [1.225, 1.418, 16.184], [6.7, 8.564, 9.331], [7.803, 2.954, 16.423], [0.004, 1.78, 13.249], [8.352, 2.5, 13.879], [8.231, 9.666, 15.716], [5.528, 6.37, 18.919], [1.208, 7.787, 20.291], [9.055, 4.224, 17.267], [0.25, 5.049, 17.656], [1.471, 5.182, 14.527], [5.339, 1.964, 11.751], [1.616, 8.817, 18.025], [5.616, 4.464, 11.108], [5.444, 6.816, 15.64], [1.345, 0.548, 20.299], [3.39, 4.292, 14.93], [0.135, 6.167, 15.101], [9.166, 7.365, 19.63]]}, "structure_after_r2SCAN": {"cell_angstrom": [10.5, 10.5, 29.0], "elements": "O O O O O O O O Si O Si O O O Si O Si O O Si O Si O O Si Si Si O O O Si O O O Si O Si O O O Si O O O O O O O O Si Si Si Si O Si O O O O Si O O Si O Si O Si O O O Si Si Hf O O Hf Hf O O O O Hf O O O O O Hf O Hf O O O O Hf O O Hf O Hf O Hf O O O O O O Hf O O O O Hf Hf Hf O Hf O O Hf O O O Hf O Hf O O O Hf Hf O O Hf O Hf O O O Hf O Hf O O O Ce O O Ti O O Ce O O O O Ti O O O O Ce Ti O Ce Ti O", "tags": "001010101101101100101000000111100101010101101000101000101111001110101011212122221212212111121121211212122211222212112122112122122122112111121211111111111111111111111111", "positions_angstrom": [[5.346, 7.885, 5.378], [6.791, 5.822, 5.778], [5.774, 4.889, 15.582], [0.037, 2.566, 6.594], [9.537, 8.031, 17.415], [3.437, 4.273, 8.012], [9.188, 4.816, 15.388], [1.665, 0.792, 5.625], [2.851, 9.406, 10.439], [8.933, 9.938, 9.737], [1.586, 2.216, 6.388], [5.619, 6.492, 11.443], [9.807, 7.055, 10.896], [2.336, 8.826, 7.124], [7.404, 10.087, 9.179], [1.996, 3.298, 10.053], [7.77, 0.373, 6.226], [4.191, 5.452, 5.754], [2.592, 0.04, 16.481], [1.474, 7.513, 7.6], [5.673, 7.224, 14.027], [8.383, 5.905, 6.048], [7.542, 0.557, 7.822], [5.347, 9.317, 7.574], [9.937, 8.491, 5.838], [5.214, 8.133, 8.689], [2.143, 9.734, 5.763], [1.315, 3.214, 12.544], [9.904, 9.275, 12.095], [3.85, 8.351, 9.592], [10.256, 10.111, 10.722], [5.153, 6.782, 7.773], [8.458, 3.424, 7.913], [7.223, 7.139, 16.295], [2.932, 2.97, 8.828], [3.606, 0.33, 10.199], [5.375, 6.476, 6.176], [3.941, 0.57, 13.574], [8.534, 5.994, 7.673], [3.599, 6.187, 15.798], [9.028, 3.075, 6.415], [7.031, 5.158, 12.992], [10.002, 4.957, 9.461], [8.937, 9.77, 5.927], [1.395, 5.53, 11.236], [9.098, 7.178, 5.301], [3.725, 9.862, 5.322], [1.899, 6.135, 6.821], [1.239, 9.599, 10.087], [8.52, 4.809, 8.783], [9.422, 7.747, 12.309], [2.922, 4.879, 6.582], [5.168, 9.394, 5.945], [10.449, 7.977, 7.292], [2.812, 9.885, 13.454], [0.84, 8.941, 5.059], [7.813, 7.697, 12.496], [10.352, 1.126, 11.22], [2.985, 8.71, 14.527], [2.086, 4.097, 11.485], [6.382, 10.398, 5.512], [2.355, 1.893, 7.774], [0.388, 6.14, 10.14], [4.462, 2.545, 9.435], [6.55, 6.745, 12.764], [8.192, 1.866, 5.718], [4.927, 1.226, 10.301], [2.261, 3.598, 5.79], [1.357, 6.999, 9.138], [8.988, 4.465, 5.563], [5.32, 1.378, 13.35], [8.087, 8.385, 16.843], [3.793, 2.066, 23.568], [7.264, 8.91, 18.198], [2.504, 3.819, 23.938], [7.647, 0.894, 15.355], [1.127, 3.818, 22.468], [0.005, 9.069, 22.172], [7.785, 5.562, 21.978], [7.779, 9.063, 21.977], [0.905, 3.517, 20.224], [3.789, 9.066, 23.569], [9.089, 0.293, 19.779], [5.258, 5.567, 22.171], [4.944, 7.316, 23.99], [7.934, 5.135, 17.968], [2.531, 9.067, 21.986], [4.244, 1.059, 17.367], [1.023, 6.927, 16.221], [2.025, 3.83, 18.521], [3.644, 4.329, 11.927], [7.749, 7.315, 23.93], [6.505, -0.17, 20.228], [9.002, 2.78, 18.792], [1.126, 7.319, 22.47], [6.571, 0.463, 13.719], [2.498, 0.317, 23.94], [5.331, 8.496, 18.951], [3.979, 10.029, 18.801], [3.795, 5.566, 23.566], [5.41, 2.821, 14.126], [6.378, 3.818, 22.463], [3.874, 7.791, 20.142], [10.19, 7.319, 23.994], [4.945, 3.817, 23.991], [2.501, 7.319, 23.942], [2.357, 5.841, 18.661], [10.118, 7.026, 13.571], [9.038, 9.066, 23.561], [2.535, 5.57, 21.985], [0.007, 2.069, 22.172], [5.254, 9.069, 22.173], [9.93, 0.986, 15.533], [9.04, 2.068, 23.562], [2.74, 8.082, 16.339], [0.019, 1.763, 19.748], [4.941, 0.318, 23.993], [7.423, 3.968, 14.688], [7.748, 0.319, 23.926], [10.188, 0.318, 23.99], [2.353, 9.132, 19.847], [5.165, 1.981, 18.837], [7.751, 3.82, 23.939], [4.696, 8.061, 17.053], [6.371, 0.318, 22.461], [7.782, 2.076, 21.978], [8.298, 8.98, 20.004], [0.01, 5.57, 22.177], [10.192, 3.816, 23.992], [5.91, 0.762, 16.465], [1.124, 0.318, 22.468], [9.039, 5.566, 23.564], [3.357, 2.998, 16.988], [1.395, 0.124, 13.653], [6.374, 7.318, 22.46], [6.324, 0.524, 9.974], [3.811, 5.708, 20.058], [3.522, 3.827, 19.752], [6.651, 7.602, 20.404], [2.533, 2.064, 21.986], [7.331, 5.734, 19.758], [5.255, 2.069, 22.173], [0.365, 6.901, 18.465], [6.659, 3.928, 20.366], [0.999, 1.949, 17.978], [7.285, 4.744, 9.817], [7.014, 1.874, 19.513], [2.956, 9.116, 12.013], [1.604, 2.466, 15.116], [1.13, 1.181, 16.206], [6.696, 8.562, 9.333], [7.772, 2.794, 16.366], [0.01, 1.734, 13.301], [8.327, 2.419, 13.82], [8.116, 9.55, 15.762], [5.462, 6.098, 18.956], [1.1, 7.554, 20.317], [9.04, 3.98, 17.335], [0.173, 4.842, 17.791], [1.597, 5.041, 14.434], [5.263, 1.893, 11.757], [1.684, 8.506, 18.061], [5.663, 4.413, 11.164], [5.517, 6.684, 15.771], [1.272, 0.274, 20.337], [3.451, 4.121, 15.064], [0.189, 5.956, 14.943], [9.057, 7.037, 19.721]]}, "run_times": ["melt and quench of 2 cells with the learned potential PET-MAD, 64 runs (168 atoms): 2,435 to 5,540 s each on 4 vCPUs (AMD EPYC, Intel Xeon).", "r²SCAN relaxation, 128 runs (168 atoms): 388 to 6,854 s each on 16 vCPUs (AMD EPYC, Intel Xeon).", "HSE06 single point, 3 runs (168 atoms): 588 to 840 s each on 16 vCPUs (AMD EPYC)."]}